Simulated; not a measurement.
{"formula": "Ba2Rh3AgSn4", "space_group": "P-4m2", "property": "orbital make-up of the electronic states", "method": {"name": "r²SCAN, with Löwdin's projections of the states", "program": "our DFT code", "known_error": "In our tests on 61 crystals, our DFT code and VASP agreed within 0.05 eV on a centre and 1 point on a share nine times in ten, but another choice of orbitals often changes a share by 10 to 60% of itself, and typically moves a centre by 0.1 eV, or by 0.3 for an early metal's d and 0.7 for a metal's p."}, "notes": ["Our DFT code projects the states on free atoms' orbitals, made orthogonal by Löwdin's method, and our own script averages over energy, so counts and shares are approximate.", "A shell's centre is the mean energy of the middle 80% of its filled states, over all its element's atoms, and its marks are the means around their 10% and 90% points. Its count includes its share of the bonds, so a formally empty shell has one too.", "Energies are from the Fermi level, and states are counted down to −12 eV, or −17 for Ba 5p, Sn 5s and Sn 5p. A shell may have gaps between its marks, so its centre is a mean and needn't be a level. Weight in a distant band can pull a mark far out, and the centre too.", "Densities of states are of both spins, and are converged to about 5%, except beside narrow peaks and in dips. Those at the Fermi level are averaged over about 0.1 eV, so beside a steep edge they take in its tail.", "The rest of the states lies in shells that aren't named, such as most elements' outer s, or in no orbital, as between the atoms. Most metals' empty p shells aren't projected on, so their neighbours' counts and shares take in part of that weight.", "The empty d shell of Ba is projected on for the shares, and not for the counts.", "The d shell of Ba is wide enough to take in part of the neighbours' states, so its weight at the Fermi level can be too high.", "These states are calculated without spin–orbit coupling, which would split Ba 5p and Sn 5p."], "values": {"filled_shells": {"Ba 5p": {"electrons_per_atom": 6.0, "centre_eV": -13.34, "lower_mark_eV": -13.5, "upper_mark_eV": -12.5}, "Rh 4d": {"electrons_per_atom": 8.6, "centre_eV": -2.02, "lower_mark_eV": -3.4, "upper_mark_eV": -0.8}, "Ag 4d": {"electrons_per_atom": 9.8, "centre_eV": -5.32, "lower_mark_eV": -5.9, "upper_mark_eV": -4.5}, "Sn 5s": {"electrons_per_atom": 1.5, "centre_eV": -7.48, "lower_mark_eV": -8.8, "upper_mark_eV": -3.2}, "Sn 5p": {"electrons_per_atom": 2.9, "centre_eV": -2.6, "lower_mark_eV": -5.7, "upper_mark_eV": -0.4}}, "states_at_the_fermi_level_per_eV_per_atom": 0.64, "mean_states_per_eV_per_atom_in_ranges_from_the_fermi_level": {"−1.5 to 0 eV": 0.73, "−0.3 to 0 eV": 0.73, "0 to 0.3 eV": 0.62, "0 to 1.5 eV": 0.49}, "shares_at_the_fermi_level_percent": {"Sn 5p": 36, "Rh 4d": 34, "Ba 5d": 18, "Sn 5s": 3, "Ag 4d": 1, "the rest": 7}, "states_at_the_fermi_level_per_eV_per_atom_of_its_element": {"Ba 5d": 0.57, "Rh 4d": 0.73, "Ag 4d": 0.081, "Sn 5s": 0.052, "Sn 5p": 0.58}}, "structure": {"cell": {"a": 4.76, "c": 10.643}, "sites": [["Ba", "2g", 0, 0.5, 0.246], ["Rh", "1a", 0, 0, 0], ["Rh", "2g", 0, 0.5, 0.6211], ["Ag", "1b", 0.5, 0.5, 0], ["Sn", "1c", 0.5, 0.5, 0.5], ["Sn", "1d", 0, 0, 0.5], ["Sn", "2g", 0, 0.5, 0.8722]], "relaxed_in": "r²SCAN", "starting_structure": "a calculated one from the Alexandria database"}, "ground_state": {"method": "r²SCAN", "program": "our DFT code", "energy_above_hull_meV_per_atom": 58, "magnetic_order": "none"}, "notes_on_the_results": {"notes": ["Within 1.5 eV of the Fermi level the density of states, per eV and atom and averaged over about 0.1 eV, is highest (1.39) at the lower end of that range. Within 1.5 eV of the Fermi level it is lowest (0.39) at +1.20 eV."]}, "run_times": {"this_property": ["Our DFT code, r²SCAN single point with density of states, 2 runs (10 atoms, 256 k-points, 1,372-point k-mesh for the density of states): 43 to 46 s each on 16 vCPUs (AMD EPYC).", "Of these, the runs added for the analysis of the shells (methods run: r²SCAN) used 12 vCPU-minutes.", "Of these, the runs added for the analysis of the Fermi level (methods run: r²SCAN) used 11 vCPU-minutes.", "A calculation may also rest on runs that weren't added for it."]}}